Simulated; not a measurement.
{"formula": "KCaSbCl6", "space_group": "P312", "property": "refractive index and optical absorption", "method": {"name": "r²SCAN with spin–orbit coupling, by independent particles, with the shift that would give HSE06's gap without the coupling, and without excitons, local fields or phonons", "program": "dft", "known_error": "In our tests it missed 15 measured gaps of compounds of Tl, Pb or Bi by 0.4 eV on average, mostly too low, and eight refractive indices were 4% too high."}, "notes": ["Each transition is smeared by 0.1 eV, which limits how well an onset is placed.", "The onsets rest on HSE06's gap, which is too narrow in such halides, and leave out excitons, which lower a real edge and so take back part of that error. In our tests on five, that gap lay from 1.5 eV under the measured edge of absorption to 0.3 above it.", "The remaining notes are on the crystal's structure and ground state.", "The gap of a halide in r²SCAN+rVV10 is typically 25 to 35% too narrow, by our tests.", "With spin–orbit coupling a gap in r²SCAN+rVV10 is usually too narrow, so it needn't be nearer the real one than the gap without."], "values": {"refractive_index_at_long_wavelengths": 1.83, "electronic_permittivity": 3.37, "refractive_index_at_589_nm": 1.9, "refractive_index_at_589_nm_by_polarisation": {"across c": 1.91, "along c": 1.88}, "birefringence_at_long_wavelengths": 0.03, "birefringence_at_589_nm": 0.034, "abbe_number": 17, "onset_of_direct_absorption_at_1_per_μm_eV": 4.05, "onset_above_band_gap_eV": 0.0, "onset_of_direct_absorption_at_10_per_μm_eV": 4.15, "direct_absorption_at_589_nm_per_μm": 0, "efficiency_of_an_ideal_solar_cell_0.5_μm_thick_by_direct_absorption_percent": 0.0}, "structure": {"cell": {"a": 7.016, "c": 6.474}, "sites": [["K", "1a", 0, 0, 0], ["Ca", "1d", "1/3", "2/3", 0.5], ["Sb", "1f", "2/3", "1/3", 0.5], ["Cl", "6l", 0.3699, 0.0069, 0.7335]], "relaxed_in": "r²SCAN+rVV10", "starting_structure": "a calculated one from the Alexandria database"}, "ground_state": {"method": "r²SCAN+rVV10", "program": "dft", "energy_above_hull_meV_per_atom": 36, "magnetic_order": "none"}, "notes_on_the_results": {"notes": ["Every transition is moved up by 0.55 eV, which without the coupling would make the least direct gap 4.37 eV, as in HSE06. The coupling narrows r²SCAN's least direct gap by 0.33 eV, to 3.50 eV, which the shift makes 4.05 eV. It narrows r²SCAN's band gap by 0.32 eV, and the same change turns the 4.37 eV in HSE06 into 4.05 eV.", "Up to 11 eV, the mean ε₂, smoothed by 0.1 eV, has 5 peaks, of which the lowest in energy and the most prominent are 3.5 at 4.4 eV, 5.0 at 5.0 eV, 5.1 at 6.6 eV and 2.8 at 9.6 eV.", "Without the coupling, by the same functional and shift, absorption would reach 1 per μm at 4.37 eV, which is at its band gap of 4.37 eV; the index at 589 nm would be 1.89; the Abbe number would be 18.2; a film's efficiency would be 0.0%."]}, "run_times": {"this_property": ["r²SCAN single point, 2 runs (9 atoms): 10 s (4×4×4 k-mesh) and 15 s (150 k-points) on 4 vCPUs (Intel Xeon).", "r²SCAN single point with band energies, 2 runs (9 atoms, 4×4×4 k-mesh): 16 s (bands at 22 k-points) and 21 s (bands at 49 k-points) on 4 vCPUs (Intel Xeon).", "HSE06 single point with band energies (9 atoms, 3×3×3 k-mesh, bands at 5 k-points): 35 s on 16 vCPUs (Intel Xeon).", "r²SCAN+SOC single point with band energies (9 atoms, 4×4×4 k-mesh, with a search for the band edges over many further k-points): 10 s on 16 vCPUs (Intel Xeon).", "r²SCAN+SOC single point with independent-particle optics (9 atoms, 80 k-points, 5,120-point k-mesh for the optics, 184 bands): 10 min on 16 vCPUs (Intel Xeon).", "r²SCAN single point with independent-particle optics (9 atoms, 80 k-points, 5,120-point k-mesh for the optics, 92 bands): 1.8 min on 16 vCPUs (Intel Xeon).", "r²SCAN single point with independent-particle optics (9 atoms, 80 k-points, 92 bands, k·p interpolation between the k-points): 37 s on 4 vCPUs (Intel Xeon).", "Together these used 3.6 vCPU-hours."]}}